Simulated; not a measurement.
{"material": "amorphous Be₀.₆Hf₀.₄O₁.₄ on Ge", "family": "amorphous insulators on silicon, germanium and other cubic channels", "design": {"channel": "Ge", "host": "Be", "guest": "Hf", "share": 0.4, "nitrogen": 0}, "what": "band alignment of amorphous Be₀.₆Hf₀.₄O₁.₄ and Ge(001), as the mean of 10 stacks", "method": "A stack is periodic, with two abrupt interfaces on Ge(001), and has no native oxide, interlayer, hydrogen or fixed charge. The insulator has just enough extra anions to take the electrons of the faces' cut bonds. The insulator was melted and quenched between the faces by the learned potential PET-MAD, with every mass set to 25 u, under restraints that keep the channel whole, its back bonds free of anions, the anions apart and the film unpolarised. Then r²SCAN relaxed it for up to about eight steps at one k-point, with the channel's inner planes held, and lined up the two sides by the potentials at their atoms. The insulator's edges are medians over 6 cells of the glass alone, which PET-MAD quenched and r²SCAN relaxed. They are from PBE0 with 1/ε∞ of exact exchange, in one snapshot of PET-MAD's zero-point and 300 K vibrations. The channel's edges are HSE06's at r²SCAN's lattice, with the valence edge raised as spin–orbit coupling raises r²SCAN's. The code is our DFT code, but for the channel's lattice and spin–orbit shift and the glass's ε∞, which are VASP's. The optical permittivity is from r²SCAN in VASP.", "check_against_measurements": {"summary": "This method failed its check, against internal photoemission from one group on 12 channels and photoemission from seven groups on silicon. Between channels, a change in the insulator's conduction edge over the channel's valence edge was 0.68 eV off (root mean square), where 0.5 was allowed and predicting no change gives 0.70. A change of insulator was 0.69 eV off for electrons, against 0.64, and 0.87 for holes, against 0.92. Without silica, both were about twice as far off as predicting no change. Against internal photoemission, the conduction edges of insulators other than silica lay 0.5 eV too low on silicon, on average, and 0.5 eV too high on germanium. Barriers for holes were 0.7 eV too high on average, and Al₂O₃'s and HfO₂'s on silicon 0.9 to 2.3 eV too high. Nine of the alloy channels weren't compared, SiGe among them. The channel's gap, which the barrier for electrons subtracts, is unchecked, as are the density, the permittivity and the bonds.", "properties": {}}, "caveats": ["The potential feels no long-range field, and it sets where the ions near the interface end up, and so the interface's dipole. Melting eight pairs again in r²SCAN moved their mean barriers by up to 0.7 eV, and the standard errors leave that out.", "A stack has a gap if r²SCAN gives it over 0.3 eV at its one k-point. The others are averaged in, and the mean is unsound if they are the majority.", "By our own rule, a cell is partly crystallised if its cations' strongest Bragg peak is over half a perfect crystal's. Glassy ones have 0.15 to 0.4 of it, and some lie between.", "The hybrid's gaps of these glasses can miss those of real films by about 2 eV either way. Silica's is 9.9 eV against a measured 8.9 (Afanas'ev and Stesmans, 2000)."], "percent_of_stacks_with_a_gap": 90.0, "channel_gap_ev": 0.618, "values": {"electron_barrier_ev": 3.262, "hole_barrier_ev": 3.072, "insulator_gap_ev": 6.952, "density_g_cm3": 6.359, "optical_permittivity": 3.496}, "standard_errors_of_sampling": {"electron_barrier_ev": 0.158, "hole_barrier_ev": 0.131, "insulator_gap_ev": 0.116, "density_g_cm3": 0.053, "optical_permittivity": 0.023}, "standard_deviation_between_stacks_ev": 0.381, "with_the_glass_edges_from": {"r2scan": {"electron_barrier_ev": 2.499, "hole_barrier_ev": 1.805}, "hse06": {"electron_barrier_ev": 2.864, "hole_barrier_ev": 2.573}, "dielectric_dependent_pbe0_at_rest": {"electron_barrier_ev": 3.341, "hole_barrier_ev": 3.207}}, "partly_crystallised_but_counted_with_the_rest": {"stacks": "0 of 10", "cells_of_the_glass": "0 of 6"}, "definitions": "The barrier for holes is the channel's valence edge less the insulator's, and that for electrons is the insulator's conduction edge less the channel's. By our own rule, the glass's valence edge passes over one filled level for every 20 anions, which in oxides usually puts it 0.2 to 0.7 eV under the highest, and with nitrogen can put it further. Its conduction edge passes over up to as many empty levels that are spread over fewer than ten atoms.", "run_times": ["r²SCAN and HSE06 on the channel's crystal in our DFT code (8 atoms): 44 s on 16 vCPUs (Intel Xeon).", "melt, quench and vibrations of the glass with PET-MAD, 6 runs (120 atoms): 1,316 to 4,186 s each on 4 vCPUs (AMD EPYC, Intel Xeon).", "r²SCAN relaxation of the glass in our DFT code, 6 runs (120 atoms): 196 to 1,055 s each on 16 vCPUs (AMD EPYC, Intel Xeon).", "levels of the glass in our DFT code, once with HSE06 and twice with dielectric-dependent PBE0, 6 runs (120 atoms): 458 to 954 s each on 16 vCPUs (AMD EPYC, Intel Xeon).", "melt and quench of the insulator on the channel with PET-MAD, 10 runs (248 atoms): 829 to 1,494 s each on 16 vCPUs (AMD EPYC, Intel Xeon).", "r²SCAN relaxation of the stack in our DFT code, 10 runs (248 atoms): 217 to 675 s each on 16 vCPUs (AMD EPYC, Intel Xeon)."]}